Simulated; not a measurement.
{"formula": "CaSiO3", "space_group": "P-1", "property": "surface energy and band edges", "of": {"face": "(0 0 1)", "termination": "2 O, with O at 0.16 Å beneath it as cut"}, "method": {"name": "r²SCAN on a slab, with HSE06 for the band edges that are marked so", "program": "dft", "known_error": "In our tests on ten faces, ionisation energies were on average 0.4 eV off in HSE06 and 0.8 in r²SCAN, and up to 1.1 and 1.7 too low (MgO), and seven faces' affinities 0.3 and 0.4 eV off on average, and up to 0.9 and 1.2; the surface energy is untested."}, "notes": ["The band edges are the crystal's own, and leave out the face's states in the gap.", "The cut breaks 13.9 Ca–O (2.40 to 2.88 Å) bonds per nm², for the two new faces together.", "The slab is bare and stoichiometric. A learned potential (PET-OMat) chose its cut and starting positions, from which r²SCAN relaxed it, with its middle held. A reconstruction may have been missed.", "The remaining notes are on the crystal's structure and ground state.", "A real form can lie above another if it is made at high pressure or temperature. DFT can also misrank two forms, as r²SCAN puts rutile above anatase, and hcp Co above bcc.", "The gap in r²SCAN is typically 20 to 30% too narrow, by our tests."], "structure": {"cell": {"a": 6.653, "b": 6.696, "c": 9.276, "alpha": 69.73, "beta": 83.48, "gamma": 75.99}, "sites": [["Ca", "2i", 0.0741, 0.4214, 0.3354], ["Ca", "2i", 0.238, 0.2554, 0.0005], ["Ca", "2i", 0.41, 0.7677, 0.3524], ["Si", "2i", 0.0428, 0.0219, 0.6988], ["Si", "2i", 0.2704, 0.7736, 0.9845], ["Si", "2i", 0.3927, 0.661, 0.7062], ["O", "2i", 0.0431, 0.7305, 0.4035], ["O", "2i", 0.1281, 0.6001, 0.0603], ["O", "2i", 0.1364, 0.0044, 0.8628], ["O", "2i", 0.1399, 0.1106, 0.264], ["O", "2i", 0.2449, 0.9012, 0.6135], ["O", "2i", 0.2677, 0.471, 0.7431], ["O", "2i", 0.386, 0.8432, 0.0946], ["O", "2i", 0.4127, 0.3831, 0.4058], ["O", "2i", 0.4534, 0.6898, 0.8648]], "relaxed_in": "r²SCAN", "starting_structure": "a measured one from the Crystallography Open Database", "slab": {"atoms": 90, "thickness_A": 26.1, "surface_cell": {"a": 6.65, "b": 6.7, "gamma": 76.0}}}, "values": {"surface_energy_J_per_m2": 0.5, "ionisation_energy_eV": 6.53, "electron_affinity_eV": 0.98, "ionisation_energy_hse06_eV": 7.31, "electron_affinity_hse06_eV": 0.72, "gap_at_face_eV": 5.37, "empty_surface_states_below_conduction_bottom_eV": 0.18, "tensile_surface_stress_averaged_over_directions_N_per_m": 0.0, "outer_atoms_move_out_from_slab_middle_A": {"O": -0.07}}, "ground_state": {"method": "r²SCAN", "program": "dft", "energy_above_hull_meV_per_atom": 14, "magnetic_order": "none"}, "notes_on_the_results": {"notes": ["The remaining notes are on the crystal's structure and ground state.", "The crystal lies 14 meV per atom above another structure of this formula, a measured one (COD 9005777) in space group P-1 too but with its atoms arranged differently."]}, "run_times": {"this_property": ["The learned potential PET-OMat, first guess at the structure, which DFT may not use (30 atoms): 9 s on 4 vCPUs (AMD EPYC).", "The learned potential PET-OMat, screening and relaxations of candidate slabs, 4 runs: from 3.1 min (at most 128 atoms, 1 face) to 17 min (at most 128 atoms, 14 faces) on 16 vCPUs, summing to 29 min.", "r²SCAN relaxation in a fixed cell, 6 runs (cell with vacuum): from 76 s (60 atoms, 6 k-points, 6 steps) to 4.7 min (90 atoms, 6 k-points, 8 steps) on 16 vCPUs, summing to 15 min.", "r²SCAN single point, 12 runs: from 5 s (30 atoms, 36 k-points) to 57 s (90 atoms, 12 k-points, cell with vacuum) on 16 vCPUs, summing to 5.7 min.", "r²SCAN single point with band energies, 3 runs (90 atoms, cell with vacuum): from 87 s (12 k-points, bands at 20 k-points) to 2.1 min (9 k-points, bands at 17 k-points) on 16 vCPUs (AMD EPYC), summing to 5.5 min.", "r²SCAN single point with band energies, 2 runs (30 atoms, bands at 1 k-point): 18 s (18 k-points) and 22 s (24 k-points) on 4 vCPUs (AMD EPYC).", "HSE06 single point with band energies (30 atoms, 18 k-points, bands at 1 k-point): 61 s on 16 vCPUs (AMD EPYC).", "HSE06 single point, 3 runs (60 atoms, 4 k-points, cell with vacuum): 7.2 to 15 min each on 16 vCPUs (AMD EPYC), summing to 37 min.", "Together these used 25 vCPU-hours.", "These runs were for 3 cuts of its faces together."]}}